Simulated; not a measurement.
{"formula": "C15H12BrFN2O4", "space_group": "P1", "property": "relaxed structure and formation energy", "method": {"name": "r²SCAN+rVV10", "program": "dft", "known_error": "On molecular and organic crystals with hydrogen in our tests, none with a Hubbard U, it put 14 formation energies 0.1 eV per atom below their measured enthalpies, and made volumes 5% too small, on average. Its competing phases and elements may have used any of our builds. Put on one zero, their energies agreed within 0.13 meV per atom in nine of ten, but about one magnetic run in fifty ended in another state."}, "notes": ["The hull is built from a list of measured and predicted phases of these elements, in the same method. Most of those were relaxed by a learned potential and then loosely by DFT, which in a few left the potential's cell as it was.", "The formation energy leaves out zero-point energy, which matters with so much hydrogen.", "The cohesive energy is relative to free atoms, and not to free molecules.", "An organic compound can lie far above the hull and still keep, since its bonds change only over high barriers.", "The groups are judged by their atoms' distances, and leave out bonds to metals.", "A label such as C1 counts that element's sites, in the structure's order.", "The formation energy is relative to graphite, H₂ molecules, O₂ molecules, N₂ molecules, solid Br₂ and F₂ molecules.", "Our list of phases has no other structure of this formula, so none was compared.", "In a crystal of molecules, the gap in r²SCAN+rVV10 was typically 35 to 45% narrower than by G₀W₀ in our tests."], "values": {"formation_energy_eV_per_atom": -0.124, "energy_above_hull_meV_per_atom": 450, "cohesive_energy_eV_per_atom": 4.9, "band_gap_eV": 2.91, "gap_is_direct": false, "least_direct_gap_eV": 2.94, "density_g_per_cm3": 1.8, "volume_Å3_per_atom": 10.11, "magnetic_order": "none", "covalent_groups_of_non_metals_per_formula_unit": {"C15H12BrFN2O4": 1}, "dimensions_of_bonding": 0, "is_polar": true, "nearest_neighbours_Å": {"C–H": 1.08, "O–N": 1.21, "C–F": 1.37, "C–C": 1.39, "C–Br": 1.9}, "neighbours": {"C1": "1 H at 1.09 Å and 3 C (1 at 1.52 and 2 at 1.53 Å)", "C2, C5, C6, C7, C8, C9, C12, C13 and C14": "1 H at 1.08 Å and 2 C at 1.39 to 1.40 Å (C–C–C 119 to 121°)", "C3 and C10": "3 C at 1.39 to 1.52 Å", "C4": "2 C at 1.39 Å (122° apart) and 1 Br at 1.90 Å", "C11": "1 F at 1.37 Å, 2 C at 1.50 and 1.53 Å and 1 N at 1.56 Å", "C15": "2 H at 1.09 Å (110° apart), 1 N at 1.50 Å and 1 C at 1.53 Å (N–C–C 108°)", "H1, H2, H3, H4, H5, H6, H7, H8, H9, H10, H11 and H12": "1 C at 1.08 to 1.09 Å", "O1, O2, O3 and O4": "1 N at 1.21 to 1.22 Å", "N1 and N2": "2 O at 1.21 to 1.22 Å (125 to 127° apart) and 1 C at 1.50 to 1.56 Å", "Br": "1 C at 1.90 Å", "F": "1 C at 1.37 Å"}, "lowest_mixture_of_other_formulas": [{"formula": "C", "share_of_atoms": 0.4}, {"formula": "NH4HCO3", "space_group": "Pccn", "share_of_atoms": 0.286, "formation_energy_eV_per_atom": -0.965, "structure_is_from": "the Materials Project"}, {"formula": "NH4Br", "space_group": "P-43m", "share_of_atoms": 0.171, "formation_energy_eV_per_atom": -0.6, "structure_is_from": "the Materials Project"}, {"formula": "(H3O)F", "space_group": "Pnma", "share_of_atoms": 0.143, "formation_energy_eV_per_atom": -1.363, "structure_is_from": "the Materials Project"}], "energy_above_that_mixture_meV_per_atom": 450}, "measured": ["Measured at 100 K: a = 5.691 Å, b = 7.423 Å, c = 9.365 Å, α = 108.14°, β = 100.78° and γ = 90.42° (Chem.Commun., 2014; COD 7115450). The relaxed volume is 4.0% smaller. In the measured cell, the relaxed fractional coordinates put every atom but H within 0.08 Å of its measured place, and every H within 0.20 Å. A measured place of H is often rough, above all where it was found with X-rays, which hardly see H and put it too near the atom that it is bonded to.", "Measured: volume 10.53 Å³/atom (100 K, diffraction)."], "structure": {"cell": {"a": 5.571, "b": 7.344, "c": 9.291, "alpha": 108.16, "beta": 100.87, "gamma": 90.57}, "sites": [["C", "1a", 0, 0, 0], ["C", "1a", 0.0042, 0.2395, 0.4304], ["C", "1a", 0.0664, 0.1309, 0.1663], ["C", "1a", 0.2253, 0.3504, 0.4742], ["C", "1a", 0.2837, 0.2485, 0.2135], ["C", "1a", 0.3647, 0.3581, 0.3673], ["C", "1a", 0.4915, 0.9112, 0.476], ["C", "1a", 0.5326, 0.9943, 0.6355], ["C", "1a", 0.6659, 0.8009, 0.407], ["C", "1a", 0.7508, 0.9686, 0.7268], ["C", "1a", 0.7871, 0.0609, 0.8989], ["C", "1a", 0.8848, 0.7783, 0.4978], ["C", "1a", 0.9285, 0.8635, 0.6574], ["C", "1a", 0.9259, 0.13, 0.2757], ["C", "1a", 0.9381, 0.7918, 0.9892], ["H", "1a", 0.101, 0.8447, 0.7254], ["H", "1a", 0.1596, 0.0038, 0.9487], ["H", "1a", 0.3215, 0.9312, 0.4059], ["H", "1a", 0.3925, 0.2547, 0.1297], ["H", "1a", 0.3955, 0.0787, 0.6891], ["H", "1a", 0.5346, 0.4475, 0.403], ["H", "1a", 0.6303, 0.7321, 0.2828], ["H", "1a", 0.755, 0.0415, 0.2424], ["H", "1a", 0.7813, 0.7741, 0.0387], ["H", "1a", 0.9123, 0.6941, 0.8709], ["H", "1a", 0.8965, 0.2351, 0.5152], ["H", "1a", 1.0222, 0.6943, 0.4446], ["O", "1a", 0.0121, 0.3312, 0.8952], ["O", "1a", 0.119, 0.6638, 0.1807], ["O", "1a", 0.3511, 0.7386, 0.0421], ["O", "1a", 0.6821, 0.3856, 0.9898], ["N", "1a", 0.1528, 0.7252, 0.0781], ["N", "1a", 0.8298, 0.2817, 0.9325], ["Br", "1a", 0.3452, 0.4917, 0.6861], ["F", "1a", 0.5743, 0.0393, 0.9471]], "relaxed_in": "r²SCAN+rVV10", "before_relaxation": {"source": "a measured one from the Crystallography Open Database", "space_group": "P1", "cell": {"a": 5.691, "b": 7.423, "c": 9.365, "alpha": 108.14, "beta": 100.78, "gamma": 90.42}, "sites": [["C", "1a", 0, 0, 0], ["C", "1a", 0.0008, 0.2376, 0.4272], ["C", "1a", 0.0642, 0.1298, 0.1654], ["C", "1a", 0.2167, 0.3481, 0.4704], ["C", "1a", 0.2758, 0.2454, 0.2125], ["C", "1a", 0.3541, 0.3548, 0.3648], ["C", "1a", 0.4894, 0.9112, 0.4825], ["C", "1a", 0.5323, 0.993, 0.6398], ["C", "1a", 0.6581, 0.8019, 0.4109], ["C", "1a", 0.75, 0.9687, 0.7295], ["C", "1a", 0.7893, 0.0611, 0.9006], ["C", "1a", 0.8758, 0.7796, 0.4986], ["C", "1a", 0.9214, 0.8639, 0.6572], ["C", "1a", 0.9251, 0.1284, 0.274], ["C", "1a", 0.9392, 0.793, 0.9889], ["H", "1a", 0.0706, 0.8499, 0.7167], ["H", "1a", 0.1438, 0.0012, 0.9531], ["H", "1a", 0.3432, 0.9296, 0.4224], ["H", "1a", 0.3686, 0.2497, 0.139], ["H", "1a", 0.4151, 0.0657, 0.6874], ["H", "1a", 0.4995, 0.4328, 0.3959], ["H", "1a", 0.6249, 0.7429, 0.3028], ["H", "1a", 0.7781, 0.0524, 0.2428], ["H", "1a", 0.7961, 0.7853, 0.0333], ["H", "1a", 0.9045, 0.7114, 0.8803], ["H", "1a", 0.9069, 0.2366, 0.5009], ["H", "1a", 0.9927, 0.7071, 0.4504], ["O", "1a", 0.0077, 0.3262, 0.8946], ["O", "1a", 0.1199, 0.6694, 0.1807], ["O", "1a", 0.3444, 0.738, 0.0387], ["O", "1a", 0.6855, 0.3816, 0.9901], ["N", "1a", 0.1519, 0.7278, 0.0763], ["N", "1a", 0.8295, 0.2774, 0.9325], ["Br", "1a", 0.3309, 0.4872, 0.6807], ["F", "1a", 0.5819, 0.0405, 0.9505]]}}, "notes_on_the_results": {"notes": ["DFT reaches this structure both by itself and after a learned potential has taken the relaxation's first steps. No distortion of lower symmetry was looked for, except any that an order of spins or orbitals brings, so the crystal may be unstable against one.", "The strongest bonds, judged by their lengths, form separate C₁₅H₁₂O₄N₂BrF groups, and the shortest contact between those is H–F at 2.33 Å. Between atoms other than H it is O–N at 2.87 Å.", "No moments survive from a start with parallel spins.", "The band gap is indirect, from a point near k = (0.08, 0.07, 0.1) to the zone-boundary point k = (0.5, −0.5, 0). The least direct gap lies at the zone-boundary point k = (0.5, 0.5, −0.5). Here k is in the reciprocal axes of the conventional cell."]}, "run_times": {"relaxation_and_ground_state": ["The learned potential PET-MAD, first guess at the structure, which DFT may not use (35 atoms): 39 s on 4 vCPUs (AMD EPYC).", "r²SCAN+rVV10 single point, 2 runs (35 atoms, 30 k-points, spin-polarised): 13 to 17 s each on 16 vCPUs (AMD EPYC).", "r²SCAN+rVV10 relaxation, 3 runs (35 atoms): from 21 s (120 k-points, 2 steps) to 44 s (30 k-points, 13 steps) on 16 vCPUs (AMD EPYC), summing to 89 s.", "r²SCAN+rVV10 single point with band energies, 3 runs (35 atoms, 30 k-points): from 8 s (bands at 15 k-points) to 29 s (bands at 113 k-points) on 16 vCPUs (AMD EPYC), summing to 58 s.", "Together these used 50 vCPU-minutes."]}}